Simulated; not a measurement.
{"formula": "MnAl2Se2S2", "space_group": "C2", "property": "phonon spectrum", "method": {"name": "harmonic phonons by finite displacements in r²SCAN", "program": "The DFT code for the forces and phonopy 4.13 for the dynamical matrices, with our own scripts for the force constants, their interpolation and the sums", "known_error": "In our tests of r²SCAN on magnetic insulators, mostly with a U, the highest optical frequency at Γ, without any longitudinal shift, was typically 1% from the measured one and at worst 35% (17 crystals), and the entropy, which lacks the spins' part, up to 22% too low (4). Those tests had phonopy's usual interpolation, and not this one, which hasn't been tested against measurement. It's least sure for the softest sound waves, which it can make too stiff or too soft, and so for the displacements, above all in layers, chains or molecules."}, "notes": ["The force constants are from frozen waves at 8 distinct wavevectors, on a superlattice that is at least 11 Å across.", "Its magnetic state has less symmetry than its space group, as has any distortion that comes with it, which can split modes, and where it makes two kinds of one named point, the softer is listed.", "The LO–TO splitting is from Born charges and ε∞ found by perturbation theory with PBEsol+U, on the crystal as relaxed in PBEsol+U, with a U of 3.9 eV on Mn, so the longitudinal modes and the highest frequency are less sure than the rest.", "The optical frequencies at Γ are without the shift of the longitudinal modes.", "The sums over the modes are given whether or not the crystal survives to each temperature, and leave out anharmonicity, thermal expansion and the spins' part.", "An instability between the calculated wavevectors could be missed, as could a weak one to a uniform strain.", "The Debye temperature is that of a Debye spectrum with the same mean frequency, and can lie far from the usual one, which rests on the sound waves.", "Wavevectors q are in the reciprocal axes of the conventional cell. After ≡ comes the shortest equivalent one.", "The remaining notes are on the crystal's structure and ground state.", "r²SCAN can choose the wrong magnetic order, or give one to a crystal that really has none."], "caution": "The crystal's structure or ground state is in some doubt; see the notes after the results.", "values": {"has_imaginary_modes": false, "highest_frequency_cm-1": 464, "optical_frequencies_at_gamma_cm-1": [83, 108, 113, 137, 144, 171, 193, 210, 212, 268, 274, 301, 343, 378, 385, 408, 418, 431], "highest_longitudinal_frequency_at_gamma_cm-1": 464, "frequencies_at_zone_boundary_cm-1": {"q = (1/2, 1/2, 0)": [51, 73, 79, 89, 108, 115, 135, 143, 164, 179, 211, 223, 248, 260, 314, 360, 380, 385, 414, 426, 458], "q = (1/2, 1/2, 1/2)": [54, 72, 82, 96, 111, 115, 121, 145, 163, 180, 212, 227, 239, 270, 311, 343, 383, 397, 408, 441, 447], "q = (0, 0, 1/2)": [57, 63, 76, 86, 99, 106, 118, 125, 187, 193, 209, 231, 239, 284, 302, 351, 383, 402, 418, 429, 439], "q = (1, 0, 1/2)": [64, 65, 66, 79, 89, 112, 124, 142, 163, 192, 211, 238, 248, 286, 290, 356, 372, 394, 424, 434, 445], "q = (1, 0, 0) ≡ (0, 1, 0)": [64, 81, 84, 86, 103, 111, 124, 138, 143, 177, 211, 223, 252, 277, 308, 337, 396, 403, 421, 446, 449]}, "dispersion_cm-1": {"(ζ, 0, 0)": {"ζ = 0": [0, 0, 0, 83, 110, 113, 137, 144, 172, 193, 210, 215, 268, 278, 301, 361, 380, 385, 408, 423, 456], "ζ = 1/4*": [41, 44, 57, 79, 107, 116, 132, 145, 169, 188, 209, 221, 263, 267, 308, 361, 380, 386, 407, 424, 457], "ζ = 1/2*": [61, 73, 77, 87, 99, 119, 130, 147, 163, 181, 212, 223, 251, 256, 316, 357, 379, 391, 413, 425, 457], "ζ = 3/4*": [63, 76, 89, 93, 100, 106, 128, 139, 155, 180, 213, 220, 252, 264, 315, 345, 385, 400, 421, 435, 451], "ζ = 1": [64, 81, 84, 86, 103, 111, 124, 138, 143, 177, 211, 223, 252, 277, 308, 337, 396, 403, 421, 446, 449]}, "(0, ζ, 0)": {"ζ = 0": [0, 0, 0, 83, 108, 114, 139, 144, 171, 193, 212, 216, 273, 274, 307, 343, 377, 394, 418, 431, 444], "ζ = 1/4*": [24, 24, 34, 84, 107, 111, 138, 141, 168, 192, 212, 217, 269, 275, 308, 342, 382, 394, 418, 433, 444], "ζ = 1/2*": [45, 47, 64, 86, 106, 107, 135, 137, 158, 189, 212, 219, 261, 276, 309, 339, 391, 395, 420, 438, 446], "ζ = 3/4*": [59, 67, 81, 89, 103, 107, 128, 136, 148, 182, 211, 222, 254, 277, 309, 338, 395, 400, 420, 444, 448], "ζ = 1": [64, 81, 84, 86, 103, 111, 124, 138, 143, 177, 211, 223, 252, 277, 308, 337, 396, 403, 421, 446, 449]}, "(0, 0, ζ)": {"ζ = 0": [0, 0, 0, 83, 110, 113, 137, 145, 171, 193, 210, 223, 268, 274, 301, 358, 378, 385, 408, 419, 459], "ζ = 1/8*": [25, 34, 43, 81, 104, 114, 134, 144, 168, 192, 210, 226, 262, 279, 300, 358, 380, 386, 407, 421, 457], "ζ = 1/4*": [46, 65, 70, 82, 99, 106, 123, 142, 167, 191, 214, 226, 254, 283, 299, 356, 381, 390, 408, 426, 451], "ζ = 3/8*": [57, 68, 75, 91, 96, 105, 111, 134, 178, 190, 218, 225, 245, 284, 301, 353, 382, 397, 414, 429, 443], "ζ = 1/2": [57, 63, 76, 86, 99, 106, 118, 125, 187, 193, 209, 231, 239, 284, 302, 351, 383, 402, 418, 429, 439]}}, "density_of_states": {"bin_width_cm-1": 25, "percent_of_modes": [0, 2, 9, 10, 10, 7, 4, 5, 7, 5, 5, 2, 4, 2, 2, 8, 6, 7, 2]}, "mean_frequency_cm-1": 229, "mean_frequency_by_element_cm-1": {"Mn": 159, "Al": 321, "Se": 148, "S": 252}, "debye_temperature_of_the_mean_frequency_K": 439, "widest_gap_cm-1": 18, "branch_groups": [{"branches": 10, "range_cm-1": [0, 199], "kinetic_energy_percent": {"Se": 44, "S": 23, "Mn": 18, "Al": 14}}, {"branches": 5, "range_cm-1": [205, 319], "kinetic_energy_percent": {"S": 42, "Mn": 23, "Se": 23, "Al": 11}}, {"branches": 1, "range_cm-1": [337, 364], "kinetic_energy_percent": {"Al": 75, "Se": 19}}, {"branches": 5, "range_cm-1": [372, 464], "kinetic_energy_percent": {"Al": 66, "S": 30}}], "zero_point_energy_meV_per_atom": 42.5, "vibrational_free_energy_meV_per_atom": {"50 K": 42, "100 K": 39, "200 K": 23, "298 K": -2, "600 K": -121, "1000 K": -337}, "vibrational_entropy_J_per_K_mol_atoms": {"50 K": 3.2, "100 K": 9.5, "200 K": 20.6, "298 K": 28.9, "600 K": 45.2, "1000 K": 57.7}, "isochoric_heat_capacity_J_per_K_mol_atoms": {"50 K": 6.0, "100 K": 12.5, "200 K": 19.4, "298 K": 22.0, "600 K": 24.1, "1000 K": 24.6}, "isochoric_specific_heat_at_298_K_J_per_g_K": 0.466, "mean_on_site_force_constant_N_per_m": {"Mn": 103, "Al": 189, "Se": 137, "S": 147}, "rms_displacement_along_one_axis_at_298_K_Å": {"Mn": 0.116, "Al": 0.101, "Se": 0.105, "S": 0.105}, "rms_displacement_along_one_axis_at_0_K_Å": {"Mn": 0.051, "Al": 0.053, "Se": 0.045, "S": 0.054}, "rms_displacement_by_axis_at_298_K_Å": {"Mn": {"a": 0.107, "b": 0.128, "c": 0.113}, "Al": {"a": 0.1, "b": 0.098, "c": 0.102}, "Se": {"a": 0.107, "b": 0.108, "c": 0.101}, "S": {"a": 0.097, "b": 0.106, "c": 0.106}}}, "structure": {"cell": {"a": 7.838, "b": 10.487, "c": 5.538, "beta": 133.85}, "sites": [["Mn", "2a", 0, 0, 0], ["Al", "2a", 0, 0.5057, 0], ["Al", "2b", 0, 0.2635, 0.5], ["Se", "4c", 0.2343, 0.6416, 0.4818], ["S", "4c", 0.2249, 0.3796, 0.9786]], "relaxed_in": "r²SCAN", "starting_structure": "a calculated one from the Open Quantum Materials Database"}, "ground_state": {"method": "r²SCAN", "program": "dft", "energy_above_hull_meV_per_atom": 5, "magnetic_order": "antiferromagnetic"}, "notes_on_the_results": {"notes": ["For the interpolation, each force constant, apart from the dipoles' part, which is summed by Ewald's method, is shared among its pair's periodic images, with weights that fall as the seventh power of their distance, and the shares are then adjusted to meet Born and Huang's conditions of rotational invariance and zero stress. That leaves the modes at the superlattice's own wavevectors as they were calculated.", "The zone's boundary is listed only where a wave doubles the cell. The softest mode there has 43% of its kinetic energy on Se, 25% on Mn, 17% on S and 14% on Al.", "The forces are those of its calculated antiferromagnetic order at 0 K.", "The dispersion's lines are in the reciprocal axes of the conventional cell, and run from Γ up to the wave that doubles the primitive cell. A point with * is interpolated, which is least sure for the lowest branches, and can make a real mode imaginary, or an imaginary one real. At ζ = 0 the longitudinal modes have their shift for that direction. The moments make some equivalent directions unlike. Each line is only one of those, and its indices don't say which.", "The remaining notes are on the crystal's structure and ground state.", "Without a U, the gap in r²SCAN of a compound with moments on an open d shell can be several times too narrow."]}, "run_times": {"this_property": ["r²SCAN single point, 190 runs (spin-polarised): from 6 s (14 atoms, 48 k-points) to 32 s (28 atoms, 24 k-points) on 16 vCPUs, summing to 53 min.", "PBEsol+U single point (14 atoms, 32 k-points, spin-polarised): 18 s on 4 vCPUs (AMD EPYC).", "PBEsol+U single point (14 atoms, 140 k-points, spin-polarised): 20 s on 16 vCPUs (AMD EPYC).", "PBEsol+U relaxation (14 atoms, 32 k-points, spin-polarised, 6 steps): 18 s on 16 vCPUs (AMD EPYC).", "PBEsol+U single point with band energies, 2 runs (14 atoms, 140 k-points, spin-polarised): 22 s (bands at 44 k-points) and 26 s (bands at 131 k-points) on 16 vCPUs (AMD EPYC).", "PBEsol+U DFPT permittivity and Born charges with their ground state (14 atoms, 60 k-points, further k-points of its own for the field's response, spin-polarised): 41 s on 16 vCPUs (AMD EPYC).", "phonopy, phonon spectrum and thermal properties from given force constants (7 atoms): 3 s on 4 vCPUs (AMD EPYC).", "phonopy, phonon spectrum and thermal properties from given force constants (7 atoms): 16 s on 1 vCPU (Intel Xeon).", "phonopy, phonon density of states from given force constants (7 atoms): 7 s on 1 vCPU (Intel Xeon).", "phonopy, phonon dispersion from given force constants (7 atoms): 1 s on 1 vCPU (Intel Xeon).", "Together these used 15 vCPU-hours."]}}